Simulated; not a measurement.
{"formula": "BaScSe2F", "space_group": "P4/mmm", "property": "large polarons", "method": {"name": "r²SCAN, by Fröhlich's model and Feynman's solution of it, from the band masses, the Born charges and the vibrations at Γ", "program": "dft", "known_error": "In our tests on six simple semiconductors and halides, the electrons' coupling lay within 20% of the value that follows from measurements in five (listed by Devreese, arXiv:cond-mat/0004497) and was half of it in CuCl (whose measured phonon we took from memory), and holes, edges of d or f bands and compounds of Pb, Bi or Po weren't tested."}, "notes": ["Spin–orbit coupling is left out. Where an edge is made of the levels of Se, other than s levels, it can change that carrier's mass severalfold, and the other values change with the mass.", "Masses are in electron masses, at the polar phonons' energy from each band edge, and α is the Fröhlich coupling. The model leaves out short-range forces, which can trap a carrier whatever its α.", "The remaining notes are on the crystal's structure and ground state.", "The gap in r²SCAN is typically 20 to 30% too narrow, by our tests."], "caution": "Some of these results are doubtful; see the notes after them.", "structure": {"cell": {"a": 5.359, "c": 4.164}, "sites": [["Ba", "1a", 0, 0, 0], ["Sc", "1d", 0.5, 0.5, 0.5], ["Se", "2e", 0, 0.5, 0.5], ["F", "1c", 0.5, 0.5, 0]], "relaxed_in": "r²SCAN", "starting_structure": "a calculated one from the Alexandria database"}, "values": {"electron_frohlich_coupling": 1.7, "electron_polaron_binding_meV": 58, "electron_polaron_mass_m_e": 0.54, "hole_frohlich_coupling": 1.77, "hole_polaron_binding_meV": 60, "hole_polaron_mass_m_e": 0.63, "mean_longitudinal_polar_phonon_meV": 33}, "ground_state": {"method": "r²SCAN", "program": "dft", "energy_above_hull_meV_per_atom": 4, "magnetic_order": "none"}, "notes_on_the_results": {"notes": ["ε∞ is 6.10 and ε₀ is 22.3, and 1/ε∞ − 1/ε₀, as a mean over directions, is 0.120. The longitudinal polar modes that screen most lie between 17 and 51 meV. One mean stands for them only roughly.", "Electrons, at Γ: the conductivity mass is 0.36, and α uses ⟨√m⟩² = 0.44. Summed over the polar modes, α is 1.70, and with a mean phonon of 33 meV the length √(ħ/2mω) is 16.2 Å. The polaron is bound by 57.6 meV, and its mass is 0.54. With the band's anisotropy, the coupling is taken to add to the polaron's mass as α = 2.05 would in a round band. By direction and band, the masses run from about 0.25 to 2.3 or more, so one mass stands for them only roughly.", "Holes, at A: the conductivity mass is 0.43, and α uses ⟨√m⟩² = 0.49. Summed over the polar modes, α is 1.77, and with a mean phonon of 33 meV the length √(ħ/2mω) is 15.4 Å. The polaron is bound by 60.4 meV, and its mass is 0.63. With the band's anisotropy, the coupling is taken to add to the polaron's mass as α = 1.99 would in a round band. By direction and band, the masses run from about 0.31 to 1.6 or more, so one mass stands for them only roughly.", "With so narrow a calculated gap, ε∞ and a light band's mass can be far off, and the polarons' values with them."]}, "run_times": {"this_property": ["r²SCAN DFPT Γ-point phonons, permittivity and Born charges with their ground state (5 atoms, 175 k-points, 640-point k-mesh for the density and further k-points of its own for the field's response): 34 s on 16 vCPUs (AMD EPYC).", "r²SCAN single point with band energies, 2 runs (5 atoms, 72 k-points, bands at 49 k-points): 8 to 9 s each on 4 vCPUs (AMD EPYC).", "Together these used 10 vCPU-minutes."]}}